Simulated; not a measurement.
{"material": "GaN with Er on 16.7% of the cation sites, stress-free", "series": ["GaN with 8 X on cation sites, in a cell of 48 formula units, stress-free: the element X changes", "GaN with n Er on cation sites, in a cell of 48 formula units, stress-free: the number n changes"], "method": "Plane-wave PAW DFT in our DFT code, with static nuclei, in a neutral periodic cell of 48 formula units, Ga40Er8N48. Structures were searched with the learned potential PET-MAD, which also proposed the steps, and relaxed on r²SCAN+rVV10's forces at the k-point (¼, ¼, ¼). Values in r²SCAN, PBEsol and LDA are each relaxed again in that functional, on its own lattice, and HSE06's are single points on the r²SCAN+rVV10 structures. Energies, gaps and charges are taken on four k-points that include Γ, after a search for lower electronic states, which also tries spin in the main method, and in the others if the gap is narrow. A gap is between the last filled and the first empty level there, a defect's included. The smooth cutoff is centred at 570 eV, or 510 eV in HSE06. The cell's size and c/a are free, and it keeps its hexagonal shape. The cations are in one fixed quasi-random arrangement. The 4f shell of Er is held in the core. Coordinations are Hoppe's effective ones, with their weighted bond lengths. The dopants' and vacancies' sites aren't searched again in the reversed state, so it can differ in energy. Uniform reversal is a climbing elastic band on which the columns of atoms along c are held in step. The atoms are otherwise free. A barrier is its top over the starting state. That top wasn't tested for a second unstable direction, so a lower way may lie beside it. The polarisation is half the charge that a reversal moves along c, by Berry phases. Those phases, and the images' and the reversed state's energies, are at (¼, ¼, ¼). The steepest slope is the field along c at which the band's own path would run downhill throughout. Nothing is relaxed in a field, so it only estimates the intrinsic coercive field. Real films switch by nuclei and moving walls, at lower fields. The free path holds no atoms, and its barrier depends on the cell's size. It was searched with PET-MAD, on which its way between the saddles rests. The other methods have only the saddle that is highest in the main one.", "known_errors": ["The checks against measurements give mean differences, for r²SCAN+rVV10 unless another method is named. Our marks were set beforehand. A value's is in brackets, and changes between compositions or stresses have to be within 50% of their size, with 80% going the right way.", "The polarisation, against the remanent one of AlScN, AlBN, AlYN, AlGdN, GaScN and ZnMgO films: 7% off on 15 values (mark 10%); the changes are 37% off; 6 of 6 go the right way. This met our marks.", "The steepest slope of a uniform reversal's energy against its polarisation, in stress-free cells, against alloy films' coercive fields: 4.0 times as large on 9 values (mark 50%). This missed our marks. In clamped AlScN it's 6 times. Films switch by nuclei and moving walls.", "That slope's relative changes, against those of coercive fields: the changes are 39% off; 12 of 14 go the right way. This met our marks.", "Barriers have no measured values. Other dopants weren't checked, nor the effects of vacancies.", "VASP's r²SCAN+rVV10 differs by 1% on 6 barriers (of 228 meV per formula unit on average).", "In undoped crystals, on 24 barriers (of 409 meV per formula unit on average), the differences from the RPA are 3% for r²SCAN+rVV10, 4% for r²SCAN, 8% for PBEsol, 4% for LDA and 2% for HSE06.", "The free path is searched twice, the second time harder, and the lower sound one is kept. ", "Our DFT code warns that the Berry phases' mesh is coarse, but 2×2×4 k-points changed 7 polarisations by 0.2% at most.", "Another quasi-random arrangement of the dopants changed 12 uniform barriers by 4% on average, and 19 meV per formula unit at most."], "starting_state": {"r²SCAN+rVV10": {"a_A": 3.278, "c_A": 5.24, "c_over_a": 1.599, "mean_u": 0.3817, "least_and_most_buckling_of_a_column_A": [0.34, 0.71], "volume_per_cation_site_A3": 24.38, "by_element": {"Ga": {"coordination": 4.0, "bond_A": 1.958, "bader_charge_e": 1.64}, "Er": {"coordination": 4.0, "bond_A": 2.195, "bader_charge_e": 1.93}, "N": {"coordination": 3.8, "bond_A": 1.977, "bader_charge_e": -1.69}}}, "gap_eV": {"r²SCAN+rVV10": 2.36, "HSE06": 3.19}}, "uniform_reversal": {"by the layered hexagonal structure": {"motion": "Each buckled layer flattens, and buckles the other way.", "barrier_meV_per_formula_unit": {"r²SCAN+rVV10": 358.7, "r²SCAN": 365.8, "PBEsol": 333.5, "LDA": 345.0, "HSE06": 363.4}, "polarisation_uC_per_cm2": {"r²SCAN+rVV10": 121.6, "r²SCAN": 121.2, "PBEsol": 121.5, "LDA": 123.9}, "steepest_slope_as_a_field_there_and_back_MV_per_cm": {"r²SCAN+rVV10": [30.8, 30.8], "r²SCAN": [30.8, 30.6], "PBEsol": [29.3, 29.2], "LDA": [30.7, 30.7]}, "reversed_state's_energy_meV_per_formula_unit": {"r²SCAN+rVV10": 2.5, "r²SCAN": 2.4, "PBEsol": 2.1, "LDA": 2.4}, "r²SCAN+rVV10": {"anions'_mean_travel_against_the_cations_A": 1.238, "effective_charge_of_an_anion_over_that_travel_e": -2.99, "images": {"charge_switched_uC_per_cm2": [0.0, 6.1, 16.0, 32.1, 56.4, 87.3, 121.9, 155.2, 185.7, 210.3, 226.8, 236.9, 243.2], "energy_meV_per_formula_unit": [0.0, 13.9, 58.7, 131.9, 229.0, 320.6, 358.7, 323.3, 234.8, 137.1, 62.2, 16.6, 2.5], "largest_force_left_eV_per_A": 0.07}}, "top": {"r²SCAN+rVV10": {"a_A": 3.414, "c_A": 4.724, "c_over_a": 1.384, "mean_u": 0.5001, "least_and_most_buckling_of_a_column_A": [-0.01, 0.01], "volume_per_cation_site_A3": 23.84, "by_element": {"Ga": {"coordination": 3.6, "bond_A": 1.963, "bader_charge_e": 1.67}, "Er": {"coordination": 4.7, "bond_A": 2.225, "bader_charge_e": 1.93}, "N": {"coordination": 3.5, "bond_A": 1.989, "bader_charge_e": -1.71}}}, "gap_eV": {"r²SCAN+rVV10": 1.57, "HSE06": 2.35}}}}, "lowest_free_path_found": {"search": "PET-MAD relaxed 10 paths, towards 1 reversed state. The one that was kept, by its r²SCAN+rVV10 top, began as the route by the layered hexagonal structure, taken by single columns. It has 18 high summits in PET-MAD, of which r²SCAN+rVV10 refined 2.", "barrier_meV_per_formula_unit": {"r²SCAN+rVV10": 95.3, "r²SCAN": 90.3, "PBEsol": 89.7, "LDA": 95.8, "HSE06": 86.8}, "r²SCAN+rVV10": {"barrier_eV_per_cell": 4.57, "barrier_over_the_lowest_uniform_one": 0.27, "columns_at_the_top": {"under a fifth of the way": 15, "on their way": 1, "over four fifths of the way": 8}}, "top": {"r²SCAN+rVV10": {"a_A": 3.296, "c_A": 5.283, "c_over_a": 1.603, "mean_u": 0.4597, "least_and_most_buckling_of_a_column_A": [-0.69, 0.7], "volume_per_cation_site_A3": 24.85, "by_element": {"Ga": {"coordination": 3.9, "bond_A": 1.953, "bader_charge_e": 1.64}, "Er": {"coordination": 4.0, "bond_A": 2.206, "bader_charge_e": 1.94}, "N": {"coordination": 3.7, "bond_A": 1.972, "bader_charge_e": -1.69}}}, "gap_eV": {"r²SCAN+rVV10": 2.05, "HSE06": 2.88}}}, "changes": {"from": "GaN, stress-free", "the barrier to uniform reversal by the layered hexagonal structure, in meV per formula unit": {"r²SCAN+rVV10": -131.5, "r²SCAN": -129.6, "PBEsol": -134.6, "LDA": -142.0, "HSE06": -126.3, "methods_agree_on_the_sign": "yes"}, "the barrier on the lowest free path found, in meV per formula unit": {"r²SCAN+rVV10": -30.9, "r²SCAN": -29.7, "PBEsol": -28.8, "LDA": -30.8, "HSE06": -29.6, "methods_agree_on_the_sign": "yes"}, "the polarisation that reverses by the layered hexagonal structure, in μC/cm²": {"r²SCAN+rVV10": -12.6, "r²SCAN": -12.3, "PBEsol": -12.2, "LDA": -12.7, "methods_agree_on_the_sign": "yes"}}, "r²SCAN+rVV10_structure_at_the_top_by_the_layered_hexagonal_structure": {"cell_A": [[10.242, 0.0, 0.0], [0.0, 11.826, 0.0], [0.0, 0.0, 9.448]], "fractional_positions": {"Ga": "0.0015 0.0016 0.9681; 0.1623 0.2471 0.9676; 0.9985 0.1629 0.2186; 0.1642 0.4101 0.2126; 0.9932 0.0002 0.4726; 0.1560 0.2478 0.4724; 0.9956 0.1671 0.7225; 0.1579 0.4090 0.7251; 0.0048 0.5021 0.9660; 0.1602 0.7565 0.9665; 0.0074 0.6734 0.2191; 0.1613 0.9245 0.2145; 0.9959 0.5013 0.4751; 0.1578 0.7542 0.4725; 0.9970 0.6675 0.7221; 0.1570 0.9227 0.7249; 0.3279 0.0005 0.9679; 0.4993 0.2478 0.9735; 0.3282 0.1699 0.2138; 0.4978 0.4026 0.2180; 0.5043 0.2454 0.4694; 0.3288 0.1636 0.7273; 0.3302 0.4929 0.9683; 0.5001 0.7520 0.9648; 0.4978 0.9277 0.2199; 0.5060 0.7536 0.4765; 0.5052 0.9208 0.7202; 0.8342 0.2541 0.9657; 0.6679 0.1624 0.2266; 0.6741 0.9974 0.4714; 0.8334 0.2482 0.4757; 0.6704 0.1626 0.7153; 0.8393 0.4203 0.7224; 0.6683 0.5011 0.9705; 0.8423 0.7480 0.9696; 0.8418 0.9188 0.2232; 0.6713 0.4994 0.4724; 0.8386 0.7510 0.4725; 0.6785 0.6729 0.7227; 0.8384 0.9155 0.7182", "Er": "0.3302 0.0032 0.4722; 0.5094 0.4074 0.7262; 0.3284 0.6678 0.2149; 0.3268 0.4876 0.4667; 0.3302 0.6720 0.7229; 0.6702 0.0004 0.9704; 0.8391 0.4140 0.2202; 0.6687 0.6721 0.2204", "N": "0.0005 0.0045 0.2171; 0.1591 0.2464 0.2081; 0.9975 0.1625 0.4784; 0.1397 0.4044 0.4695; 0.9952 0.0043 0.7238; 0.1629 0.2449 0.7320; 0.9937 0.1669 0.9630; 0.1647 0.4133 0.9689; 0.0206 0.5139 0.2159; 0.1548 0.7664 0.2075; 0.0018 0.6637 0.4786; 0.1465 0.9124 0.4704; 0.0021 0.5009 0.7254; 0.1478 0.7629 0.7318; 0.0012 0.6648 0.9626; 0.1650 0.9222 0.9693; 0.3297 0.0053 0.2177; 0.5001 0.2397 0.2190; 0.3285 0.1883 0.4681; 0.5205 0.4065 0.4716; 0.3283 0.9982 0.7224; 0.4998 0.2250 0.7229; 0.3318 0.1663 0.9729; 0.4979 0.4143 0.9706; 0.3328 0.4773 0.2197; 0.4973 0.7721 0.2174; 0.3304 0.6802 0.4707; 0.5165 0.9138 0.4787; 0.3184 0.4876 0.7168; 0.5198 0.7583 0.7238; 0.3324 0.6622 0.9687; 0.4832 0.9131 0.9615; 0.6691 0.9988 0.2231; 0.8340 0.2327 0.2309; 0.6679 0.1620 0.4717; 0.8334 0.4181 0.4747; 0.6754 0.9994 0.7188; 0.8311 0.2538 0.7107; 0.6697 0.1839 0.9703; 0.8392 0.4179 0.9679; 0.6487 0.4902 0.2090; 0.8531 0.7586 0.2324; 0.6687 0.6641 0.4746; 0.8346 0.9164 0.4684; 0.6865 0.5119 0.7335; 0.8383 0.7540 0.7097; 0.6717 0.6715 0.9680; 0.8520 0.9065 0.9732"}}, "run_times": ["one route's r²SCAN+rVV10 relaxations and elastic bands in our DFT code, with starts and steps from PET-MAD (96 atoms): 876 s on 4 vCPUs (AMD EPYC).", "a search for paths with PET-MAD, and its r²SCAN+rVV10 saddles in our DFT code (96 atoms): 2,355 s on 8 vCPUs (AMD EPYC).", "a search for paths with PET-MAD, and its r²SCAN+rVV10 saddles in our DFT code (96 atoms): 4,473 s on 16 vCPUs (AMD EPYC).", "r²SCAN+rVV10 single points in our DFT code, with a search for lower electronic states and Bader charges (96 atoms): 661 s on 8 vCPUs (AMD EPYC).", "the phases, bands and saddle relaxed again in r²SCAN, in our DFT code, with steps from PET-MAD (96 atoms): 944 s on 4 vCPUs (AMD EPYC).", "r²SCAN single points in our DFT code, with a search for lower electronic states (96 atoms): 248 s on 8 vCPUs (AMD EPYC).", "the phases, bands and saddle relaxed again in PBEsol, in our DFT code, with steps from PET-MAD (96 atoms): 517 s on 4 vCPUs (AMD EPYC).", "PBEsol single points in our DFT code, with a search for lower electronic states (96 atoms): 183 s on 8 vCPUs (AMD EPYC).", "the phases, bands and saddle relaxed again in LDA, in our DFT code, with steps from PET-MAD (96 atoms): 717 s on 4 vCPUs (AMD EPYC).", "LDA single points in our DFT code, with a search for lower electronic states (96 atoms): 171 s on 8 vCPUs (AMD EPYC).", "HSE06 single points in our DFT code, with a search for lower electronic states (96 atoms): 49 s on one H200.", "r²SCAN+rVV10 single points in our DFT code, with a search for lower electronic states and Berry phases (96 atoms): 356 s on 8 vCPUs (AMD EPYC).", "r²SCAN single points in our DFT code, with a search for lower electronic states and Berry phases (96 atoms): 361 s on 8 vCPUs (AMD EPYC).", "PBEsol single points in our DFT code, with a search for lower electronic states and Berry phases (96 atoms): 266 s on 8 vCPUs (AMD EPYC).", "LDA single points in our DFT code, with a search for lower electronic states and Berry phases (96 atoms): 216 s on 8 vCPUs (AMD EPYC)."]}